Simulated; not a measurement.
{"formula": "TiPd2", "space_group": "Immm", "property": "relaxed structure and formation energy", "method": {"name": "r²SCAN", "program": "dft", "known_error": "On alloys and other crystals with few anions or none in our tests, it missed measured formation enthalpies by 0.05 eV per atom and volumes by 1.5% on average. Its competing phases and elements may have used any of our builds. Put on one zero, their energies agreed within 0.13 meV per atom in nine of ten, but about one magnetic run in fifty ended in another state."}, "notes": ["The hull is built from a list of measured and predicted phases of these elements, in the same method. Most of those were relaxed by a learned potential and then loosely by DFT, which in a few left the potential's cell as it was.", "In our tests the cohesive energies of 22 transition metals missed by 0.4 eV per atom on average, and a compound carries its elements' errors in proportion.", "The states at the Fermi level are averaged over about 0.1 eV.", "The formation energy is relative to ω-Ti (lower in r²SCAN than its usual form) and fcc Pd (ferromagnetic in r²SCAN, unlike the real metal; the moments lower that metal by about 10 meV per Pd atom).", "The relaxed crystal is itself among the listed phases, one from the Materials Project."], "caution": "Some of these results are doubtful; see the notes after them.", "values": {"formation_energy_eV_per_atom": -0.65, "energy_above_hull_meV_per_atom": 0, "cohesive_energy_eV_per_atom": 4.94, "band_gap_eV": 0.0, "states_at_fermi_level_per_eV_per_atom": 0.46, "unenhanced_sommerfeld_coefficient_mJ_per_K2_per_mol_of_atoms": 1.08, "density_g_per_cm3": 9.51, "volume_Å3_per_atom": 15.18, "magnetic_order": "none", "dimensions_of_bonding": 3, "is_polar": false, "nearest_neighbours_Å": {"Ti–Pd": 2.68}, "neighbours": {"Ti": "10 Pd (8 at 2.68 and 2 at 2.96 Å) and 4 Ti (2 at 3.08 and 2 at 3.42 Å)", "Pd": "5 Ti (4 at 2.68 and 1 at 2.96 Å) and 7 Pd (1 at 2.73, 4 at 2.80 and 2 at 3.08 Å)"}, "lowest_mixture_of_other_formulas": [{"formula": "Ti3Pd5", "space_group": "P4/mmm", "share_of_atoms": 0.667, "formation_energy_eV_per_atom": -0.63, "structure_is_from": "the Materials Project"}, {"formula": "TiPd3", "space_group": "P6_3/mmc", "share_of_atoms": 0.333, "formation_energy_eV_per_atom": -0.658, "structure_is_from": "the Materials Project"}], "energy_above_that_mixture_meV_per_atom": -11}, "structure": {"cell": {"a": 3.076, "b": 3.424, "c": 8.645}, "sites": [["Ti", "2a", 0, 0, 0], ["Pd", "4i", 0, 0, 0.3422]], "relaxed_in": "r²SCAN", "before_relaxation": {"source": "a calculated one from the Alexandria database", "space_group": "Immm", "cell": {"a": 3.05, "b": 3.508, "c": 8.697}, "sites": [["Ti", "2a", 0, 0, 0], ["Pd", "4i", 0, 0, 0.3419]]}}, "notes_on_the_results": {"notes": ["DFT reaches this structure both by itself and after a learned potential has taken the relaxation's first steps. No distortion of lower symmetry was looked for, except any that an order of spins or orbitals brings, so the crystal may be unstable against one.", "Another structure of this formula, one from the Materials Project in space group I4/mmm, lies 5 meV per atom above the crystal, which counts as a tie, and has nearly the same volume.", "No lower state came from starting with parallel or opposed spins."]}, "run_times": {"relaxation_and_ground_state": ["The learned potential PET-MAD, first guess at the structure, which DFT may not use (3 atoms): 11 s on 4 vCPUs (Intel Xeon).", "r²SCAN single point, 12 runs: from 4 s (3 atoms, 720 k-points, light settings) to 14 s (6 atoms, 400 k-points, spin-polarised, light settings) on 4 vCPUs (AMD EPYC), summing to 88 s.", "r²SCAN relaxation, 2 runs (3 atoms): 7 s (320 k-points, 6 steps) and 11 s (864 k-points, 8 steps) on 4 vCPUs (AMD EPYC).", "r²SCAN relaxation (3 atoms, 4,608 k-points, 7 steps): 15 s on 16 vCPUs (AMD EPYC).", "r²SCAN single point with band energies (3 atoms, 1,125 k-points, bands at 711 k-points): 8 s on 4 vCPUs (AMD EPYC).", "Together these used 12 vCPU-minutes."]}}